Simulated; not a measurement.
{"case": "Sn in place of Si at the interface of NiSi(101) on Si(111)", "method": "The results below are calculated by density functional theory, and not measured. Each follows the name of its functional. The learned potential PET-MAD relaxed 249 starting structures. From its lowest, r²SCAN in our DFT code (PAW, 500 eV, Gaussian smearing of 0.1 eV) relaxed 22 to 0.02 eV/Å on a shifted 3×3 k-mesh, and gave the listed sites' values on 6×6. The slab has a dipole correction. Its two ends are held, at the distance that PET-MAD's relaxation or else the clean cell gave, unless r²SCAN's stress across it was over 0.3 GPa and so reset that. HSE06, also in our DFT code, ran on the whole cell at r²SCAN's structures. Its value is its difference from r²SCAN on 4×4, added to r²SCAN's. Taking that on 3×3 instead moves the energies and shifts that are given by up to 0.02 eV. For 4 of HSE06's sites our DFT code warned that a state with a gap or unpaired electrons might lie lower, which wasn't pursued. Band edges are the bulk crystal's in the same functional, placed in the cell by the potential at its atoms. For the lower density, only each region's lowest site, and any undistorted rival of a distorted one, were relaxed again by r²SCAN in a wider cell, with spin where they had it and values on 3×3. The meshes leave a change of under about 0.03 eV between the densities unresolved. A site has spin only where a moment is given. Nothing has spin–orbit coupling.", "check_against_measurements": "This method failed its check against measurements: r²SCAN missed 14 segregation and partition energies at silicides and germanides by 0.46 eV (root mean square), against 0.28 eV for guessing zero, though nearly all of those rest on one study each and about half weren't at equilibrium. Its shifts at the lowest site missed 22 measured changes in the effective barrier, mostly at unknown densities of dopant, by 0.26 eV, against 0.29 eV for guessing no change, and had the right sign for only 11 of the 15 that were 0.1 eV or more. No measurement tested the segregation energy from the semiconductor's interior, which site is lowest, the barriers themselves, or any value in HSE06 or at the lower density.", "numerical_checks": "In 24 cases at contacts, r²SCAN single points in VASP came within 0.08 eV of our DFT code's for one segregation energy each and any shift, and a finer k-mesh moved those by up to 0.04 eV. A longer search found no lower site for that energy but for a form of Se in Si that only a dense sheet can take. A slab thinner by a fifth moved four dopants' energies at one contact by up to 0.07 eV from the semiconductor's interior and 0.13 eV from the metal's.", "limits": "This is one ordered interface at 0 K, with one dopant atom in each cell. It has no steps, dislocations, vacancies, clusters or second phases, which can dominate a real sample, and nothing tests whether so much of the dopant would dissolve.", "interface": "Calculated figures here are r²SCAN's, unless another method is named. NiSi (MnP type, space group Pnma, with a = 5.11, b = 3.35 and c = 5.57 Å before straining) is laid with its (101) face on Si(111), and its [1 0 −1] direction along the semiconductor's [1 0 −1]. The semiconductor has r²SCAN's own lattice, and the contact is strained to fit it, by +1.9% along that direction and −0.4% across it. That leaves it under a mean tension of 2.4 GPa, which a relaxed film lacks. That stress lowers a dopant's energy inside the contact by about 0.08 eV for each 5 Å³ that it adds, and does the opposite for one that shrinks the crystal. This orientation was picked because it fits a small cell, and needn't be the one in which a real film grows. The Si ends in a plane of 4 Si. The next plane has 4 Si, and the one over it 4 Ni and 2 Si. At the interface, 3 Si lie off the contact's own sites, and are counted with it. The bonds from the semiconductor to the contact, up to 1.2 times the sum of the covalent radii, are 4 Si–Si of 2.31 to 2.40 Å. The slab has 29 Å of the semiconductor under 15 Å of the contact. The contact's far face is held on the strained crystal's sites, and is bare. Hydrogen closes every bond of the semiconductor's far face. The learned potential PET-MAD searched over where each crystal ends and how the two lie, with single atoms of Ni and Si added or removed, and r²SCAN relaxed 10 of its lowest structures. The lowest of those was taken. Short anneals with that potential then found no lower arrangement of the same atoms. The search may have missed a lower structure, and kept only abrupt ones, so any mixing or further reaction of the two crystals is left out. The structure wasn't compared with a measured one.", "definitions": "The segregation energy is that of the cell with Sn on the lowest site found at the interface, less that with it on the lowest found in one side's interior, both in place of Si. It is negative where the dopant prefers the interface, which reaches from about 4.6 Å under the boundary to 3.5 Å over it. The boundary is the height at which Si, below, meets NiSi. The energies in sites count from that lowest site at the interface. Every cell is neutral and has one dopant, so in an interior too the dopants form a sheet. Its carriers can pass to the other side, 1 to 2 nm away, so that reference isn't a bulk crystal's at a set Fermi level. The shift is the doped cell's barrier for electrons less the clean cell's, from the electrostatic potential at the deep atoms of each side, so that it includes any band bending in the first 1 to 2 nm. The barrier for holes changes by as much the other way. A barrier lies between the Fermi level and a band edge of bulk Si, and is negative where the Fermi level is in that band. Sn was also tried in place of Ni or as an interstitial, with DFT only where the potential put that near the lowest. Sites that replace different atoms are compared at the chemical potentials that the crystals Si and NiSi set.", "dopant_density_in_1e14_per_cm2": 1.95, "segregation_energy_eV": {"from the interior of Si": {"r2SCAN": -0.54, "HSE06": -0.55}, "from the interior of NiSi": {"r2SCAN": -1.06, "HSE06": -0.95}}, "electron_barrier_shift_eV": {"r2SCAN": -0.05, "HSE06": -0.03}, "lowest_site_at_the_interface": {"relaxed_in": "r2SCAN", "place": "the first atomic layer of NiSi", "sort": "in place of Si", "height_over_the_boundary_A": 1.1, "neighbours": "3 Si at 2.56 to 2.78 Å and 3 Ni at 2.64 to 2.67 Å", "replaces_atom": 81}, "partition_energy_eV": {"inside NiSi less inside Si": {"r2SCAN": 0.53, "HSE06": 0.4}}, "barriers_eV": {"r2SCAN": {"clean": {"for electrons": 0.39, "for holes": 0.39}, "doped": {"for electrons": 0.34, "for holes": 0.44}}, "HSE06": {"clean": {"for electrons": 0.52, "for holes": 0.64}, "doped": {"for electrons": 0.49, "for holes": 0.67}}}, "at_a_lower_density_in_r2SCAN": {"dopant_density_in_1e14_per_cm2": 0.97, "segregation_energy_eV": {"from the interior of Si": -0.49, "from the interior of NiSi": -1.1}, "electron_barrier_shift_eV": -0.02, "neighbours_at_the_interface": "3 Si at 2.55 to 2.78 Å and 3 Ni at 2.63 to 2.68 Å"}, "sites": [{"relaxed_in": "r2SCAN", "place": "the interior of Si", "sort": "in place of Si", "height_over_the_boundary_A": -14.5, "neighbours": "4 Si at 2.52 to 2.54 Å", "replaces_atom": 36, "counts_as_the_interface": false, "energy_eV": {"r2SCAN": 0.54, "HSE06": 0.55}}, {"relaxed_in": "r2SCAN", "place": "the sixth atomic layer of Si", "sort": "in place of Si", "height_over_the_boundary_A": -8.2, "neighbours": "4 Si at 2.52 to 2.54 Å", "replaces_atom": 58, "counts_as_the_interface": false, "energy_eV": {"r2SCAN": 0.51}}, {"relaxed_in": "r2SCAN", "place": "the third atomic layer of Si", "sort": "in place of Si", "height_over_the_boundary_A": -4.2, "neighbours": "4 Si at 2.53 to 2.58 Å", "replaces_atom": 79, "counts_as_the_interface": true, "energy_eV": {"r2SCAN": 0.41, "HSE06": 0.41}, "electron_barrier_shift_eV": {"r2SCAN": -0.01, "HSE06": -0.01}}, {"relaxed_in": "r2SCAN", "place": "the second atomic layer of Si", "sort": "in place of Si", "height_over_the_boundary_A": -1.8, "neighbours": "4 Si at 2.53 to 2.59 Å", "replaces_atom": 80, "counts_as_the_interface": true, "energy_eV": {"r2SCAN": 0.3}, "electron_barrier_shift_eV": {"r2SCAN": -0.04}}, {"relaxed_in": "r2SCAN", "place": "the first atomic layer of Si", "sort": "in place of Si", "height_over_the_boundary_A": -1.1, "neighbours": "4 Si at 2.53 to 2.57 Å", "replaces_atom": 113, "counts_as_the_interface": true, "energy_eV": {"r2SCAN": 0.35}, "electron_barrier_shift_eV": {"r2SCAN": 0.02}}, {"relaxed_in": "r2SCAN", "place": "the first atomic layer of NiSi", "sort": "in place of Si", "height_over_the_boundary_A": 0.9, "neighbours": "2 Ni at 2.52 to 2.53 Å and 2 Si at 2.52 to 2.59 Å", "replaces_atom": 77, "counts_as_the_interface": true, "energy_eV": {"r2SCAN": 0.3}, "electron_barrier_shift_eV": {"r2SCAN": -0.07}}, {"relaxed_in": "r2SCAN", "place": "the first atomic layer of NiSi", "sort": "in place of Si", "height_over_the_boundary_A": 1.0, "neighbours": "3 Si at 2.53 to 2.61 Å and 3 Ni at 2.64 to 2.77 Å", "replaces_atom": 72, "counts_as_the_interface": true, "energy_eV": {"r2SCAN": 0.23}, "electron_barrier_shift_eV": {"r2SCAN": -0.07}}, {"relaxed_in": "r2SCAN", "place": "the first atomic layer of NiSi", "sort": "in place of Si", "height_over_the_boundary_A": 1.1, "neighbours": "3 Si at 2.56 to 2.78 Å and 3 Ni at 2.64 to 2.67 Å", "replaces_atom": 81, "counts_as_the_interface": true, "energy_eV": {"r2SCAN": 0.0, "HSE06": 0.0}, "electron_barrier_shift_eV": {"r2SCAN": -0.05, "HSE06": -0.03}}, {"relaxed_in": "r2SCAN", "place": "the interior of NiSi", "sort": "in place of Si", "height_over_the_boundary_A": 7.8, "neighbours": "6 Ni at 2.45 to 2.57 Å and 2 Si at 2.80 Å", "replaces_atom": 99, "counts_as_the_interface": false, "energy_eV": {"r2SCAN": 1.06, "HSE06": 0.95}}, {"relaxed_in": "r2SCAN", "place": "the interior of NiSi", "sort": "in place of Si", "height_over_the_boundary_A": 8.5, "neighbours": "6 Ni at 2.46 to 2.58 Å and 2 Si at 2.79 Å", "replaces_atom": 117, "counts_as_the_interface": false, "energy_eV": {"r2SCAN": 1.06}}], "change_in_an_electrons_potential_energy": {"about": "In r²SCAN, with the dopant on that lowest site: the median over the other atoms in slices of 4 Å, against the deep atoms of Si.", "height_over_the_boundary_A": [-30, -27, -23, -18, -14, -10, -6, -2, 2, 6, 10, 14, 16], "eV": [0.0, 0.0, 0.0, 0.0, 0.0, 0.0, 0.0, -0.03, 0.1, 0.06, 0.05, 0.05, 0.05]}, "structures": {"about": "Cartesian positions in Å, both relaxed in r²SCAN. The doped one has the lowest site at the interface, and began from PET-MAD's relaxed structure. Atoms count from 1.", "cell": [[0.0, 6.6678, 0.0], [-7.6993, 0.0, 0.0], [0.0, 0.0, 60.8106]], "boundary_z": 38.18, "held_atoms": [1, 2, 8, 9, 15, 16, 22, 23, 29, 30, 31, 32, 126, 127, 128, 129, 130, 131, 132, 133, 145, 146, 147, 148, 149, 150, 151, 152], "clean": ["Si -5.764 3.333 7.995", "Si -3.839 4.444 8.755", "Si -3.841 4.445 11.110", "Si -1.916 5.556 11.897", "Si -1.918 5.556 14.254", "Si -7.692 6.667 15.041", "Si -7.694 6.668 17.399", "Si -7.689 6.666 7.995", "Si -5.764 1.110 8.755", "Si -5.766 1.111 11.110", "Si -3.841 2.222 11.897", "Si -3.843 2.222 14.254", "Si -1.918 3.333 15.040", "Si -1.919 3.334 17.398", "Si -1.914 3.333 7.995", "Si -7.689 4.444 8.755", "Si -7.691 4.445 11.110", "Si -5.766 5.556 11.897", "Si -5.767 5.556 14.254", "Si -3.843 6.667 15.041", "Si -3.844 6.668 17.399", "Si -3.839 6.666 7.995", "Si -1.914 1.110 8.755", "Si -1.916 1.111 11.110", "Si -7.691 2.222 11.897", "Si -7.692 2.222 14.254", "Si -5.768 3.333 15.040", "Si -5.769 3.334 17.398", "H -5.764 3.333 6.500", "H -7.689 6.666 6.500", "H -1.914 3.333 6.500", "H -3.839 6.666 6.500", "Si -5.769 1.111 18.185", "Si -5.771 1.112 20.543", "Si -3.846 2.223 21.330", "Si -3.848 2.224 23.688", "Si -1.924 3.335 24.477", "Si -1.927 3.335 26.836", "Si -7.701 4.447 27.620", "Si -7.705 4.447 29.979", "Si -5.787 5.563 30.772", "Si -7.694 4.445 18.184", "Si -7.695 4.445 20.542", "Si -5.770 5.556 21.327", "Si -5.771 5.556 23.684", "Si -3.848 6.668 24.470", "Si -3.850 6.668 26.827", "Si -1.921 1.106 27.607", "Si -1.919 1.102 29.961", "Si -7.706 2.220 30.753", "Si -1.919 1.111 18.186", "Si -1.921 1.112 20.544", "Si -7.696 2.223 21.331", "Si -7.697 2.224 23.690", "Si -5.772 3.335 24.477", "Si -5.774 3.337 26.837", "Si -3.850 4.451 27.625", "Si -3.853 4.455 29.987", "Si -1.925 5.557 30.784", "Si -3.844 4.445 18.184", "Si -3.845 4.445 20.541", "Si -1.921 5.556 21.329", "Si -1.922 5.557 23.686", "Si -7.695 6.667 24.469", "Si -7.695 6.666 26.825", "Si -5.773 1.112 27.617", "Si -5.773 1.114 29.975", "Si -3.835 2.222 30.738", "Si -5.798 5.563 33.134", "Si -3.870 0.010 33.894", "Si -3.900 0.019 36.244", "Si -2.466 1.166 39.442", "Si -7.708 2.221 33.108", "Si -5.756 3.308 33.832", "Si -5.720 3.309 36.163", "Si -3.847 4.466 37.010", "Si -4.459 4.518 39.267", "Si -1.931 5.559 33.153", "Si -0.018 0.022 33.955", "Si -0.022 0.046 36.338", "Si -5.736 1.171 39.537", "Si -3.822 2.220 33.085", "Si -1.918 3.331 33.937", "Si -1.917 3.329 36.315", "Si -7.625 4.435 36.931", "Si -6.796 4.504 39.088", "Ni -0.251 4.511 40.892", "Ni -4.119 6.390 40.586", "Ni -2.935 6.154 42.953", "Ni -6.649 4.504 42.990", "Si -1.287 4.507 42.937", "Si -6.411 6.209 41.332", "Si -1.841 6.068 40.905", "Si -4.433 4.504 42.044", "Ni -4.482 4.506 44.382", "Ni -0.663 6.203 44.421", "Si -2.921 6.168 45.222", "Si -6.087 6.167 44.586", "Si -0.969 4.506 45.960", "Ni -0.275 1.161 40.704", "Ni -4.120 2.625 40.572", "Ni -2.932 2.857 42.950", "Ni -6.735 1.175 43.041", "Si -1.319 1.171 42.796", "Si -6.422 2.802 41.316", "Si -1.830 2.938 40.898", "Si -4.513 1.179 42.290", "Ni -4.459 1.173 44.488", "Ni -0.663 2.810 44.419", "Si -2.919 2.846 45.221", "Si -6.087 2.845 44.589", "Si -0.984 1.173 45.986", "Si -5.783 1.142 37.133", "Si -2.011 1.109 37.122", "Ni -7.106 6.168 46.731", "Ni -3.223 4.506 46.779", "Si -5.490 4.506 46.557", "Ni -0.964 4.506 48.223", "Ni -4.854 6.166 48.154", "Ni -3.620 6.172 50.486", "Ni -7.413 4.506 50.539", "Si -1.994 4.506 50.356", "Si -7.100 6.171 48.990", "Si -2.577 6.169 48.375", "Si -5.177 4.506 49.728", "Ni -5.131 4.506 51.980", "Ni -1.325 6.173 51.924", "Ni -0.077 6.173 54.255", "Ni -3.883 4.506 54.311", "Si -6.162 4.506 54.104", "Si -3.571 6.173 52.748", "Si -6.744 6.173 52.130", "Si -1.636 4.506 53.486", "Ni -7.107 2.845 46.732", "Ni -3.230 1.173 46.799", "Si -5.508 1.172 46.588", "Ni -0.968 1.173 48.227", "Ni -4.854 2.846 48.154", "Ni -3.620 2.840 50.486", "Ni -7.413 1.172 50.532", "Si -1.996 1.172 50.365", "Si -7.100 2.842 48.990", "Si -2.577 2.843 48.376", "Si -5.171 1.172 49.724", "Ni -5.131 1.172 51.980", "Ni -1.325 2.839 51.924", "Ni -0.077 2.839 54.255", "Ni -3.883 1.172 54.311", "Si -6.162 1.172 54.104", "Si -3.571 2.839 52.748", "Si -6.744 2.839 52.130", "Si -1.636 1.172 53.486"], "doped": ["Si -5.764 3.333 7.810", "Si -3.839 4.444 8.569", "Si -3.843 4.446 10.924", "Si -1.918 5.557 11.712", "Si -1.921 5.559 14.069", "Si -7.696 6.670 14.856", "Si -7.699 6.672 17.214", "Si -7.689 6.666 7.809", "Si -5.764 1.110 8.569", "Si -5.768 1.112 10.924", "Si -3.843 2.224 11.712", "Si -3.846 2.225 14.069", "Si -1.921 3.336 14.856", "Si -1.924 3.338 17.214", "Si -1.914 3.333 7.810", "Si -7.689 4.444 8.569", "Si -7.692 4.446 10.924", "Si -5.768 5.557 11.712", "Si -5.771 5.559 14.069", "Si -3.846 6.670 14.856", "Si -3.849 6.672 17.214", "Si -3.839 6.666 7.809", "Si -1.914 1.110 8.569", "Si -1.918 1.112 10.924", "Si -7.693 2.224 11.712", "Si -7.695 2.225 14.069", "Si -5.771 3.337 14.856", "Si -5.774 3.339 17.214", "H -5.764 3.333 6.315", "H -7.689 6.666 6.314", "H -1.914 3.333 6.315", "H -3.839 6.666 6.314", "Si -5.774 1.116 18.001", "Si -5.777 1.118 20.359", "Si -3.852 2.229 21.145", "Si -3.855 2.231 23.503", "Si -1.932 3.342 24.293", "Si -1.936 3.343 26.652", "Si -7.708 4.454 27.433", "Si -7.712 4.455 29.791", "Si -5.797 5.581 30.583", "Si -7.699 4.449 18.000", "Si -7.702 4.451 20.358", "Si -5.777 5.563 21.144", "Si -5.780 5.564 23.501", "Si -3.857 6.676 24.289", "Si -3.860 6.678 26.647", "Si -1.932 1.116 27.430", "Si -1.932 1.113 29.785", "Si -7.719 2.233 30.581", "Si -1.925 1.116 18.001", "Si -1.927 1.117 20.359", "Si -7.703 2.229 21.146", "Si -7.706 2.231 23.504", "Si -5.780 3.342 24.289", "Si -5.783 3.345 26.646", "Si -3.862 4.457 27.438", "Si -3.868 4.461 29.798", "Si -1.936 5.557 30.581", "Si -3.849 4.450 18.000", "Si -3.852 4.451 20.358", "Si -1.928 5.562 21.146", "Si -1.930 5.565 23.505", "Si -7.704 6.675 24.289", "Si -7.704 6.677 26.646", "Si -5.783 1.125 27.437", "Si -5.785 1.132 29.796", "Si -3.845 2.234 30.570", "Si -5.809 5.592 32.942", "Si -3.858 0.010 33.702", "Si -3.864 -0.001 36.052", "Si -2.461 1.159 39.408", "Si -7.726 2.235 32.942", "Si -5.772 3.347 33.639", "Si -5.744 3.376 35.962", "Si -3.873 4.470 36.905", "Si -4.489 4.512 39.187", "Si -1.943 5.549 32.942", "Si -0.054 0.022 33.755", "Si -0.089 0.029 36.134", "Sn -5.790 1.169 39.242", "Si -3.833 2.234 32.923", "Si -1.932 3.341 33.792", "Si -1.936 3.340 36.189", "Si -7.643 4.444 36.833", "Si -6.832 4.501 39.019", "Ni -0.229 4.510 40.882", "Ni -4.087 6.331 40.589", "Ni -2.924 6.148 42.958", "Ni -6.655 4.498 43.013", "Si -1.281 4.503 42.926", "Si -6.405 6.193 41.396", "Si -1.832 6.056 40.897", "Si -4.422 4.499 42.056", "Ni -4.475 4.503 44.387", "Ni -0.654 6.196 44.423", "Si -2.915 6.166 45.221", "Si -6.077 6.167 44.590", "Si -0.963 4.504 45.963", "Ni -0.312 1.152 40.724", "Ni -4.081 2.679 40.581", "Ni -2.919 2.855 42.954", "Ni -6.732 1.175 43.043", "Si -1.322 1.167 42.809", "Si -6.419 2.812 41.371", "Si -1.814 2.938 40.887", "Si -4.495 1.175 42.257", "Ni -4.452 1.169 44.472", "Ni -0.654 2.811 44.421", "Si -2.913 2.843 45.219", "Si -6.075 2.839 44.597", "Si -0.978 1.170 45.985", "Si -5.802 1.145 36.686", "Si -2.031 1.124 37.033", "Ni -7.100 6.168 46.733", "Ni -3.218 4.504 46.780", "Si -5.485 4.504 46.560", "Ni -0.960 4.504 48.226", "Ni -4.850 6.167 48.154", "Ni -3.619 6.171 50.486", "Ni -7.409 4.506 50.540", "Si -1.992 4.505 50.356", "Si -7.096 6.171 48.992", "Si -2.573 6.167 48.376", "Si -5.175 4.505 49.728", "Ni -5.131 4.506 51.980", "Ni -1.325 6.173 51.924", "Ni -0.077 6.173 54.255", "Ni -3.883 4.506 54.311", "Si -6.162 4.506 54.104", "Si -3.571 6.173 52.748", "Si -6.744 6.173 52.130", "Si -1.636 4.506 53.486", "Ni -7.100 2.840 46.734", "Ni -3.222 1.171 46.798", "Si -5.498 1.170 46.582", "Ni -0.964 1.171 48.228", "Ni -4.851 2.842 48.154", "Ni -3.619 2.840 50.486", "Ni -7.412 1.171 50.534", "Si -1.995 1.172 50.365", "Si -7.096 2.840 48.993", "Si -2.573 2.842 48.377", "Si -5.170 1.171 49.727", "Ni -5.131 1.172 51.980", "Ni -1.325 2.839 51.924", "Ni -0.077 2.839 54.255", "Ni -3.883 1.172 54.311", "Si -6.162 1.172 54.104", "Si -3.571 2.839 52.748", "Si -6.744 2.839 52.130", "Si -1.636 1.172 53.486"]}, "run_times": ["r²SCAN relaxation in our DFT code, 28 runs (152 to 304 atoms): 188 to 519 s each on 16 vCPUs (AMD EPYC, Intel Xeon).", "search of the dopant's sites with the learned potential PET-MAD (152 atoms): 468 s on 16 vCPUs (Intel Xeon).", "r²SCAN single point in our DFT code, 29 runs (2 to 304 atoms): 3 to 654 s each on 16 vCPUs (AMD EPYC).", "HSE06 single point in our DFT code, 10 runs (152 atoms): 287 to 479 s each on 32 vCPUs (AMD EPYC).", "r²SCAN band edges of a bulk crystal in our DFT code, 2 runs (2 atoms): 5 s each on 16 vCPUs (AMD EPYC).", "HSE06 band edges of a bulk crystal in our DFT code (2 atoms): 7 s on 16 vCPUs (AMD EPYC)."]}